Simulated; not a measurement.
{"formula": "NaCaAlF6", "space_group": "P321", "property": "effective masses", "method": {"name": "r²SCAN without spin–orbit coupling or phonons, as the bare bands' conductivity masses, averaged over each edge's carriers at 300 K", "program": "The DFT code and BoltzTraP2 26.3.1", "known_error": "We have no test on bands as narrow as its holes', whose masses depend strongly on the functional, and whose real carriers often hop as small polarons, while in our tests the electrons' masses of 12 semiconductors were 8% off HSE06's."}, "notes": ["A carrier's mass is the harmonic mean over directions.", "The distance to the next band is the least at one k-point, among the states within 0.1 eV of the edge.", "A density-of-states mass gives the effective density of states at 300 K, and can lie under the conductivity mass where a band isn't parabolic.", "Values are capped at 50 mₑ. A heavier mass is only rough, and the interpolation's noise can make it far too light.", "Coordinates of k are in the reciprocal axes of the conventional cell.", "The remaining notes are on the crystal's structure and ground state.", "The gap of a halide in r²SCAN is typically 25 to 35% too narrow, by our tests."], "structure": {"cell": {"a": 8.913, "c": 5.055}, "sites": [["Na", "3e", 0.2877, 0, 0], ["Ca", "3f", 0.6284, 0, 0.5], ["Al", "1b", 0, 0, 0.5], ["Al", "2d", "1/3", "2/3", -0.0004], ["F", "6g", 0.0852, 0.8913, 0.2992], ["F", "6g", 0.1428, 0.5542, 0.2076], ["F", "6g", 0.2248, 0.7492, 0.7919]], "relaxed_in": "r²SCAN", "starting_structure": "a measured one from the Crystallography Open Database"}, "values": {"electron_mass_mₑ": 0.58, "electron_masses_by_direction_mₑ": {"in the ab plane": 0.58, "along c": 0.59}, "electron_density_of_states_mass_mₑ": 0.58, "effective_density_of_conduction_states_at_300_K_per_cm3": 1.1e+19, "conduction_bottom_at": "Γ", "distance_to_the_next_conduction_band_eV": 1.74, "hole_mass_mₑ": "over 50", "hole_masses_by_direction_mₑ": {"in the ab plane": "over 50", "along c": 25}, "hole_density_of_states_mass_mₑ": 33, "effective_density_of_valence_states_at_300_K_per_cm3": 4.8e+21, "valence_top_at": "near k = (0.4, 0.13, 0.21)", "distance_to_the_next_valence_band_eV": 0.0}, "ground_state": {"method": "r²SCAN", "program": "dft", "energy_above_hull_meV_per_atom": 0, "magnetic_order": "none"}, "notes_on_the_results": {"notes": ["Holes, whose edge lies at a point near k = (0.4, 0.13, 0.21): 180 mₑ in the ab plane and 25.4 along c, with a harmonic mean of 59. Their density-of-states mass, with all bands and valleys, is 33.2 mₑ. At the edge's own wavevector, the next band lies 0.04 eV lower. Among the states within 0.1 eV of the edge, that vertical distance falls to zero."]}, "run_times": {"this_property": ["r²SCAN single point with band energies, 5 runs (27 atoms, 36 k-points): from 14 s (bands at 31 k-points) to 94 s (bands at 320 k-points) on 16 vCPUs (AMD EPYC), summing to 3.5 min.", "r²SCAN single point with band energies (27 atoms, 36 k-points, bands at 1 k-point): 12 s on 4 vCPUs (AMD EPYC).", "BoltzTraP2, band interpolation and Boltzmann transport (27 atoms, 14 bands, 149 irreducible k-points): 6 s on 4 vCPUs (Intel Xeon).", "Together these used 58 vCPU-minutes."]}}